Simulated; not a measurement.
{"series": "Ions by the loss of NH2 from Hf(NH2)ₙ, in the gas", "what_changes": "the number of NH2 ligands, n", "about": "These values are gathered from the members' own records, and the series may have further members that aren't given here. A pair of members is compared in the methods that have both. The methods disagree on it if two put it in opposite orders, each by more than any stated margin, and it's otherwise too close to tell if one is within that margin. Signs are counted likewise. A percentage is null where the mean size is within the margin. Agreement between methods doesn't show that they're right.", "quantities": [{"quantity": "the threshold at 0 K of dissociative attachment, with the electron on what is lost, in eV", "methods_and_checks": ["A threshold is the least energy that an electron has to bring for the parts at rest, with no barrier or resonance calculated, and a negative one means that the step gives out energy. Single points in PySCF, in a triple-zeta basis with diffuse functions (quadruple zeta for CCSD(T)), on ωB97X-D3(BJ) structures, with a shared spin–orbit shift and, unless the value is vertical, zero-point energy. A member may never have been made. Each ion has the lowest form that any start reached. Other isomers weren't searched for, and may lie lower. Thresholds of attachment aren't checked against measurements."], "members": [{"member": "e⁻ + Hf(NH2) → Hf + NH2⁻", "note": "One determinant may give only part of the spin–orbit lowering of the free Hf, so thresholds that produce it may be too high.", "ωB97M-V": 3.73, "PBE0-D3(BJ)": 3.83, "r²SCAN-D4": 3.82, "B2GP-PLYP-D3(BJ)": 3.78, "CCSD(T)": 3.73}, {"member": "e⁻ + Hf(NH2)2 → Hf(NH2) + NH2⁻", "ωB97M-V": 3.75, "PBE0-D3(BJ)": 3.81, "r²SCAN-D4": 3.64, "B2GP-PLYP-D3(BJ)": 3.83, "CCSD(T)": 3.75}, {"member": "e⁻ + Hf(NH2)3 → Hf(NH2)2 + NH2⁻", "ωB97M-V": 3.58, "PBE0-D3(BJ)": 3.85, "r²SCAN-D4": 4.13, "B2GP-PLYP-D3(BJ)": 3.66, "CCSD(T)": 3.46}, {"member": "e⁻ + Hf(NH2)4 → Hf(NH2)3 + NH2⁻", "ωB97M-V": 3.95, "PBE0-D3(BJ)": 3.87, "r²SCAN-D4": 3.81, "B2GP-PLYP-D3(BJ)": 3.95, "CCSD(T)": 3.82}], "agreement": {"margin": 0.05, "all methods": {"on_each_member's_sign": {"agree": 4, "disagree": 0}, "on_each_pair's_order": {"agree": 1, "disagree": 3, "too_close_to_tell": 2}}, "PBE0-D3(BJ) against ωB97M-V": {"on_each_member's_sign": {"agree": 4, "disagree": 0}, "on_each_pair's_order": {"agree": 1, "disagree": 0, "too_close_to_tell": 5}, "mean_difference": 0.0875, "mean_absolute_difference_as_percent_of_the_mean_size": 3.4, "mean_absolute_difference_in_changes_between_members_as_percent_of_their_mean_size": 96.5}, "r²SCAN-D4 against ωB97M-V": {"on_each_member's_sign": {"agree": 4, "disagree": 0}, "on_each_pair's_order": {"agree": 1, "disagree": 3, "too_close_to_tell": 2}, "mean_difference": 0.0975, "mean_absolute_difference_as_percent_of_the_mean_size": 5.9, "mean_absolute_difference_in_changes_between_members_as_percent_of_their_mean_size": 200.9}, "B2GP-PLYP-D3(BJ) against ωB97M-V": {"on_each_member's_sign": {"agree": 4, "disagree": 0}, "on_each_pair's_order": {"agree": 5, "disagree": 0, "too_close_to_tell": 1}, "mean_difference": 0.0525, "mean_absolute_difference_as_percent_of_the_mean_size": 1.4, "mean_absolute_difference_in_changes_between_members_as_percent_of_their_mean_size": 23.9}, "CCSD(T) against ωB97M-V": {"on_each_member's_sign": {"agree": 4, "disagree": 0}, "on_each_pair's_order": {"agree": 5, "disagree": 0, "too_close_to_tell": 1}, "mean_difference": -0.0625, "mean_absolute_difference_as_percent_of_the_mean_size": 1.7, "mean_absolute_difference_in_changes_between_members_as_percent_of_their_mean_size": 45.1}}}, {"quantity": "the threshold at 0 K of dissociative ionisation, in eV", "methods_and_checks": ["A threshold is the least energy that an electron has to bring for the parts at rest, with no barrier or resonance calculated, and a negative one means that the step gives out energy. Single points in PySCF, in a triple-zeta basis with diffuse functions (quadruple zeta for CCSD(T)), on ωB97X-D3(BJ) structures, with a shared spin–orbit shift and, unless the value is vertical, zero-point energy. A member may never have been made. Each ion has the lowest form that any start reached. Other isomers weren't searched for, and may lie lower. The check that follows covers only the members that are marked as within it. On 16 measured thresholds of dissociative ionisation (of halomethanes, three hydrides and three carbonyls), ωB97M-V is off by a mean of 0.25 eV (2.1%), which passes the limit of 3% that was set beforehand, as do its trends."], "members": [{"member": "e⁻ + Hf(NH2) → Hf⁺ + NH2 + 2 e⁻", "note": "In ωB97M-V, Hf⁺ is a mixture of spins (⟨S²⟩ is 0.91, against 0.75 for a pure doublet), and no energy is corrected for that. One determinant may give only part of the spin–orbit lowering of the free Hf⁺, so thresholds that produce it may be too high.", "ωB97M-V": 10.86, "PBE0-D3(BJ)": 10.94, "r²SCAN-D4": 10.89, "B2GP-PLYP-D3(BJ)": 10.92, "CCSD(T)": 10.88}, {"member": "e⁻ + Hf(NH2)2 → Hf(NH2)⁺ + NH2 + 2 e⁻", "note": "In ωB97M-V, Hf(NH2)⁺ is a mixture of spins (⟨S²⟩ is 0.18, against 0.00 for a pure singlet), and no energy is corrected for that.", "ωB97M-V": 10.67, "PBE0-D3(BJ)": 10.6, "r²SCAN-D4": 10.39, "B2GP-PLYP-D3(BJ)": 10.75, "CCSD(T)": 10.79}, {"member": "e⁻ + Hf(NH2)3 → Hf(NH2)2⁺ + NH2 + 2 e⁻", "ωB97M-V": 10.61, "PBE0-D3(BJ)": 10.49, "r²SCAN-D4": 10.54, "B2GP-PLYP-D3(BJ)": 10.56, "CCSD(T)": 10.66}, {"member": "e⁻ + Hf(NH2)4 → Hf(NH2)3⁺ + NH2 + 2 e⁻", "ωB97M-V": 10.39, "PBE0-D3(BJ)": 10.21, "r²SCAN-D4": 10.18, "B2GP-PLYP-D3(BJ)": 10.37, "CCSD(T)": 10.4}], "agreement": {"margin": 0.05, "all methods": {"on_each_member's_sign": {"agree": 4, "disagree": 0}, "on_each_pair's_order": {"agree": 5, "disagree": 1}}, "PBE0-D3(BJ) against ωB97M-V": {"on_each_member's_sign": {"agree": 4, "disagree": 0}, "on_each_pair's_order": {"agree": 6, "disagree": 0}, "mean_difference": -0.0725, "mean_absolute_difference_as_percent_of_the_mean_size": 1.1, "mean_absolute_difference_in_changes_between_members_as_percent_of_their_mean_size": 56.5}, "r²SCAN-D4 against ωB97M-V": {"on_each_member's_sign": {"agree": 4, "disagree": 0}, "on_each_pair's_order": {"agree": 5, "disagree": 1}, "mean_difference": -0.132, "mean_absolute_difference_as_percent_of_the_mean_size": 1.4, "mean_absolute_difference_in_changes_between_members_as_percent_of_their_mean_size": 72.8}, "B2GP-PLYP-D3(BJ) against ωB97M-V": {"on_each_member's_sign": {"agree": 4, "disagree": 0}, "on_each_pair's_order": {"agree": 6, "disagree": 0}, "mean_difference": 0.0175, "mean_absolute_difference_as_percent_of_the_mean_size": 0.5, "mean_absolute_difference_in_changes_between_members_as_percent_of_their_mean_size": 32.0}, "CCSD(T) against ωB97M-V": {"on_each_member's_sign": {"agree": 4, "disagree": 0}, "on_each_pair's_order": {"agree": 6, "disagree": 0}, "mean_difference": 0.05, "mean_absolute_difference_as_percent_of_the_mean_size": 0.5, "mean_absolute_difference_in_changes_between_members_as_percent_of_their_mean_size": 24.5}}}, {"quantity": "the threshold at 0 K of dissociative attachment, with the electron on what remains, in eV", "methods_and_checks": ["A threshold is the least energy that an electron has to bring for the parts at rest, with no barrier or resonance calculated, and a negative one means that the step gives out energy. Single points in PySCF, in a triple-zeta basis with diffuse functions (quadruple zeta for CCSD(T)), on ωB97X-D3(BJ) structures, with a shared spin–orbit shift and, unless the value is vertical, zero-point energy. A member may never have been made. Each ion has the lowest form that any start reached. Other isomers weren't searched for, and may lie lower. Thresholds of attachment aren't checked against measurements."], "members": [{"member": "e⁻ + Hf(NH2)3 → Hf(NH2)2⁻ + NH2", "ωB97M-V": 4.21, "PBE0-D3(BJ)": 4.18, "r²SCAN-D4": 4.24, "B2GP-PLYP-D3(BJ)": 4.22, "CCSD(T)": 4.07}, {"member": "e⁻ + Hf(NH2)4 → Hf(NH2)3⁻ + NH2", "ωB97M-V": 4.42, "PBE0-D3(BJ)": 4.26, "r²SCAN-D4": 4.26, "B2GP-PLYP-D3(BJ)": 4.28, "CCSD(T)": 4.12}], "agreement": {"margin": 0.05, "all methods": {"on_each_member's_sign": {"agree": 2, "disagree": 0}, "on_each_pair's_order": {"agree": 0, "disagree": 0, "too_close_to_tell": 1}}, "PBE0-D3(BJ) against ωB97M-V": {"on_each_member's_sign": {"agree": 2, "disagree": 0}, "on_each_pair's_order": {"agree": 1, "disagree": 0}, "mean_difference": -0.095, "mean_absolute_difference_as_percent_of_the_mean_size": 2.2, "mean_absolute_difference_in_changes_between_members_as_percent_of_their_mean_size": 61.9}, "r²SCAN-D4 against ωB97M-V": {"on_each_member's_sign": {"agree": 2, "disagree": 0}, "on_each_pair's_order": {"agree": 0, "disagree": 0, "too_close_to_tell": 1}, "mean_difference": -0.065, "mean_absolute_difference_as_percent_of_the_mean_size": 2.2, "mean_absolute_difference_in_changes_between_members_as_percent_of_their_mean_size": 90.5}, "B2GP-PLYP-D3(BJ) against ωB97M-V": {"on_each_member's_sign": {"agree": 2, "disagree": 0}, "on_each_pair's_order": {"agree": 1, "disagree": 0}, "mean_difference": -0.065, "mean_absolute_difference_as_percent_of_the_mean_size": 1.7, "mean_absolute_difference_in_changes_between_members_as_percent_of_their_mean_size": 71.4}, "CCSD(T) against ωB97M-V": {"on_each_member's_sign": {"agree": 2, "disagree": 0}, "on_each_pair's_order": {"agree": 0, "disagree": 0, "too_close_to_tell": 1}, "mean_difference": -0.22, "mean_absolute_difference_as_percent_of_the_mean_size": 5.1, "mean_absolute_difference_in_changes_between_members_as_percent_of_their_mean_size": 76.2}}}]}